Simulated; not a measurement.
{"defect": "a dangling bond on Si, backed by three Si", "passivant": "P in place of the Si", "place": "0.6 Å into the Si from interface 1, the upper (001) face of Si under HfO₂", "stack": "HfO₂ on Si(001)", "series": ["one dangling bond's passivants (at H111, a dangling bond on Si, backed by three Si) in a stack of HfO₂ on Si(001), by the passivant", "P in place of the Si on the dangling bonds in a stack of HfO₂ on Si(001)"], "model": "The clean cell has 237 atoms and is 10.9 × 10.9 Å in the plane. It repeats 17 Å of Si and 14 Å of amorphous HfO₂, with no vacuum. The cell is a periodic stack of 17 Å of Si(001), at its own r²SCAN lattice in the plane, and 14 Å of amorphous HfO₂, of about 10.0 g/cm³. The channel's two faces have 24 Si–O and 4 Si–H bonds, and 2 Si–Si between their own atoms. The film has just enough oxygen to close every shell. The learned potentials NEP89 and PET-MAD melted the film and cooled it over about 160 ps, with restraints that kept the faces' chosen bonds, the layers and a small dipole, and kept it from crystallising. It was chosen from several such quenches for a clean gap and a weak field in the channel, in r²SCAN. r²SCAN made and undid 24 defects in it, to let it settle, and relaxed its atoms and its period. A real interface has many local structures, and this is only one model.", "method": "Plane-wave PAW DFT in our DFT code, with waves that fade out about a cutoff of 510 eV and end at 561, the one k-point (¼, ¼, ¼) and 0.01 eV of Gaussian smearing. The meta-GGA r²SCAN and the screened hybrid HSE06 each relaxed all the atoms, at a fixed lattice. The learned potential PET-MAD, which knows no charge, relaxed 12 starts of the bare defect and 15 with the passivant, and proposed their forms. Rough neutral single points, and then the relaxed states' orbitals, suggested which charges could be stable with the Fermi level between about -1.6 and 2.7 eV on HSE06's scale below. No charge past ±4 was tried, nor past ±2 in a cell that differs from the clean one only by an O atom or an added H. r²SCAN relaxed the likeliest forms, and any that were built by rule, with the charge +1, 0 or −1 when bare and 0, −1 or −2 with the passivant. HSE06 relaxed the lowest of them, and further starts. Each charge's lowest state was then solved again with a free spin and a search for lower electronic states. A charge counts only if it stays at the defect, and its periodic images are removed by this study's own solution of Komsa and Pasquarello's model for layered dielectrics. The single points are only of the charges that HSE06 holds. So small a cell can't show a shallow level. A layer's band edges are calculated apart, in the same functional on a k-mesh, and lined up by the potential at its inner atoms. They are the bulk material's, and lack a thin layer's confinement, though a monolayer's are those of the lone sheet. A crystal's have r²SCAN's shift from spin–orbit coupling, which nothing else has, and a glass's lie in the tails of its bands. No energy has vibrations or temperature.", "known_errors": "Against 10 measured activation energies of H₂'s reaction with dangling bonds and of the H's loss, with zero-point terms, HSE06 was 0.35 eV off on average (16% of their size). That missed our marks, but beat predicting no change between like cases. The others' mean misses were: HISS 0.36 eV (17%), r²SCAN 0.39 eV (18%). At the Si and Ge of a channel, its barriers counted from H₂ in the gas were on average 0.33 eV too low (21%), and its energies to free an H atom 0.48 eV too high (18%). Some of the measured barriers count from H₂ dissolved in the oxide, which could move that first error by 0.1 eV (6%) either way. Those are all in Si, SiGe, SiC or SiO₂, and no other material's, passivant's or step's energy was checked. r²SCAN's anharmonic X–H stretches were on average 2.6% from 12 measured ones, some of them on free surfaces. That failed our check, as it did no better between like cases than predicting no change. Against 10 measured levels of dangling bonds at Si and SiC under SiO₂, HSE06 was 0.58 eV off on average (28% of the gap). That failed our check, as it did no better between like cases than predicting no change. On Si its +1/0 levels were on average 0.31 eV too low (28%), and its 0/−1 levels 0.13 eV too high (12%). On SiC those of a C adatom over a second-layer C, which may not be the measured centre, were 2.01 eV too high (62%). Against 46 measured levels of main-group defects in bulk crystals, placed in the middle of such stacks' channels, HSE06 gave a value for 43, and was 0.13 eV off on average (7% of the gap). That missed our marks, but beat predicting no change between like cases. Against 24 measured levels of transition metals placed likewise, HSE06 was 0.18 eV off on average (13% of the gap). That passed our check. Against 9 measured levels in insulators, which are less surely assigned, HSE06 gave a value for 7, and was 0.54 eV off on average (8% of the insulator's calculated gap), mostly too low. That missed our marks, but beat predicting no change between like cases. Against 36 measured valence offsets at insulators, HSE06 was 0.73 eV off on average (36% of their size), mostly too low. That missed our marks, but beat predicting no change between like cases. HSE06's isotropic hyperfine couplings were a median of 22% from 9 measured ones. That missed our marks, but beat predicting no change between like cases. This stack's HSE06 barrier for holes from Si into amorphous HfO₂, as a mean over its interfaces, is 0.20 eV (8%) under the median of 6 laboratories' measurements, which span 0.6 eV. This stack's HSE06 barrier for electrons from the valence edge of Si into amorphous HfO₂, as a mean over its interfaces, is 0.07 eV (2%) under one laboratory's measurement. A 4×4 k-mesh moved r²SCAN's formation energies of seven defects by up to 0.03 eV (about 1%) in a stack on Si that is 12 Å wide, and a Si vacancy's by 0.18 eV (about 5%) in one of 11 Å. The search for forms had one round unless the method says two, and it can miss a lower one, above all in a glass. After one round, a harder search put some charge over 0.1 eV lower in r²SCAN in 18 of 70 random defects, by 0.55 eV on average (19% of those formation energies) and up to 1.3. After two, a third round did so in 8 of 50 others, by 0.47 eV on average (23% of those formation energies) and up to 1.0. A state with fewer than two unpaired electrons had our DFT code's light search for lower electronic states, and its standard one lowered none of 180 such states. In 139 defects, VASP's r²SCAN levels on the same structures differed by 0.02 eV on average (0.8% of the first layer's HSE06 gap). In 73 cases drawn at random, a wider search from another seed found a passivated form over 0.1 eV lower in r²SCAN for 21, by up to 3.44 eV (74% of its binding energy). In 69 cases, VASP's r²SCAN binding energy on the same structures differed by 0.03 eV on average (0.5%).", "notes": ["Bare: In r²SCAN charge +1 lies 0.39 eV lower, by its relaxation alone, once the defect has moved to a site nearby, which isn't counted here.", "With the passivant: Other charges were tried only in r²SCAN, which gave none that HSE06 took up. This cell can't show a shallow level."], "conventions": "Edges, levels and orbitals count from each functional's own valence edge of Si, where that layer comes nearest to the bare defect. A built-in field makes that edge vary with depth, which moves any energy that changes the charge. A binding energy is what it takes to remove the passivant, and a reaction energy is negative where passivation gives energy off. A solid element has its r²SCAN structure, a dense k-mesh, and no spin unless it's Cr, Mn, Fe, Co or Ni. An energy at an edge or at mid-gap has the Fermi level there in Si, and each defect in its lowest held charge. Atoms keep their numbers in the clean stack, added ones follow those, and z runs across the layers. Each near atom is at its periodic image nearest the defect, so a bond may cross the cell's edge. An IAO charge is an atom's charge in our DFT code's intrinsic atomic orbitals.", "band_edges_eV": {"HSE06": {"Si": {"valence": 0.0, "conduction": 1.13}, "amorphous HfO₂": {"valence": -2.18, "conduction": 3.38}}, "HISS": {"Si": {"valence": 0.0, "conduction": 1.41}, "amorphous HfO₂": {"valence": -2.5, "conduction": 3.86}}, "TASK": {"Si": {"valence": 0.0, "conduction": 1.0}, "amorphous HfO₂": {"valence": -1.91, "conduction": 3.41}}, "r²SCAN": {"Si": {"valence": 0.0, "conduction": 0.76}, "amorphous HfO₂": {"valence": -1.67, "conduction": 2.78}}, "G₀W₀ from HSE06, in the bulk crystal, on HSE06's scale, with no like correction to the defect's levels": {"known_error": "G₀W₀'s edges aren't shown to be better than the hybrids'. It has no vertex terms or vibrations, its gap of Si is 1.41 eV, or 26% over the 1.12 measured at room temperature, and a start from r²SCAN made seven crystals' gaps 6 to 15% narrower.", "Si": {"valence": -0.55, "conduction": 0.86}}}, "reaction_energy_at_mid-gap_eV": {"exchanging atoms with black P and Si": {"HSE06": -1.38, "HISS": -1.4, "r²SCAN": -1.34}}, "effect on the gap of Si": {"bare, it has a deep level in the gap; with the passivant, it is neutral across the gap": ["HSE06", "HISS", "r²SCAN"]}, "lowest_held_charges_as_the_Fermi_level_rises_through_that_gap": {"bare": {"HSE06": ["+1", "0", "−1"], "HISS": ["+1", "0", "−1"], "TASK": ["0", "−1"], "r²SCAN": ["0", "−1"]}, "passivated": {"HSE06": ["0"], "HISS": ["0"], "r²SCAN": ["0"]}}, "charge_transition_levels_eV": {"bare": {"+1/0": {"HSE06": 0.05, "HISS": 0.17, "TASK": -0.21, "r²SCAN": -0.2}, "0/−1": {"HSE06": 0.85, "HISS": 1.19, "TASK": 0.73, "r²SCAN": 0.62}}, "passivated": "No deep level was found."}, "agreement_of_the_functionals": {"all_give_the_reaction_with_the_elements_one_sign": true, "all_give_one_effect_on_the_gap": true}, "bare_at_mid-gap_in_HSE06": [{"charge": "0", "net_spin_moment_mu_B": 1, "atoms": [{"atom": "Si100", "bonds_angstrom": {"Si91": 2.335, "Si92": 2.346, "Si99": 2.398}, "bond_angles_degrees": [109.0, 109.1, 112.7], "iao_charge": -0.06, "iao_charge_in_the_clean_stack": 0.05}], "largest_move_of_a_host_atom_angstrom": {"within 5 Å": 0.07, "beyond": 0.04}, "hirshfeld_spins": {"Si100": 0.55}, "hyperfine_couplings_MHz": [{"atom": "Si100", "isotope": "Si-29", "isotropic": -261.6, "principal_values": [-398.8, -193.5, -192.5]}, {"atom": "Si83", "isotope": "Si-29", "isotropic": -50.0, "principal_values": [-55.9, -47.8, -46.2]}, {"atom": "Si84", "isotope": "Si-29", "isotropic": -47.3, "principal_values": [-51.9, -46.0, -44.1]}, {"atom": "Si99", "isotope": "Si-29", "isotropic": -8.1, "principal_values": [-16.4, -4.9, -3.0]}], "localised_orbitals": [{"eV": -0.22, "spin": "up", "filling": 1.0, "share_on_the_near_atoms": 0.42, "largest_shares": {"Si100": 0.2, "Si83": 0.03}}, {"eV": 1.2, "spin": "down", "filling": 0.0, "share_on_the_near_atoms": 0.69, "largest_shares": {"Si100": 0.35, "Si99": 0.05}}], "included_correction_for_periodic_images_eV": 0.0}], "passivated_in_HSE06": [{"charge": "0", "net_spin_moment_mu_B": 0, "atoms": [{"atom": "P238", "bonds_angstrom": {"Si91": 2.289, "Si92": 2.315, "Si99": 2.353}, "bond_angles_degrees": [103.1, 104.0, 107.8], "iao_charge": -0.29}], "new_bonds_angstrom": {"Si91–P238": 2.29, "Si92–P238": 2.31, "Si99–P238": 2.35}, "largest_move_of_a_host_atom_angstrom": {"within 5 Å": 0.12, "beyond": 0.05}, "included_correction_for_periodic_images_eV": 0.0, "near_atoms_angstrom": {"P238": [0.0, 0.0, 0.0], "Si91": [-0.89, 1.65, -1.31], "Si92": [1.79, -0.93, -1.14], "Si99": [-1.62, -1.71, -0.06], "O110": [-1.99, -2.15, 1.45], "O192": [1.86, 0.24, 2.8], "Si84": [0.6, -2.26, -2.7], "Si83": [-2.23, 0.48, -2.83], "Si96": [-3.43, -0.87, -1.35], "Si89": [-0.71, -3.54, -1.24], "O164": [-0.37, 2.65, 2.77], "Si97": [-2.57, 2.91, -0.2], "O112": [2.97, 2.25, 1.2], "Si103": [3.07, -2.43, 0.33], "Si82": [0.51, 3.16, -2.54], "Hf224": [1.63, 2.34, 2.93], "Si87": [3.16, 0.43, -2.6]}}], "charges_tried_and_not_held_with_the_passivant": {"r²SCAN": {"−1": "an electron lay in the stack's own empty states, wholly or in part", "−2": "an electron lay in the stack's own empty states, wholly or in part"}}, "run_times": ["r²SCAN relaxation in our DFT code, 15 runs (236 to 237 atoms): 114 to 454 s each on 16 vCPUs (AMD EPYC, AMD EPYC 9755, Intel Xeon).", "search of the defect's forms with the learned potential PET-MAD, 2 runs (236 atoms): 147 to 243 s each on 16 vCPUs (AMD EPYC).", "r²SCAN single point with a search for lower states in our DFT code, 5 runs (236 to 237 atoms): 243 to 712 s each on 16 vCPUs (AMD EPYC, Intel Xeon).", "r²SCAN rough single points on the proposed forms in our DFT code, 2 runs (236 atoms): 102 to 116 s each on 16 vCPUs (AMD EPYC).", "HSE06 relaxation in our DFT code, 2 runs (236 to 237 atoms): 634 to 712 s each on 16 vCPUs (AMD EPYC).", "HSE06 single point with a search for lower states in our DFT code, 2 runs (236 to 237 atoms): 1,194 to 2,597 s each on 32 vCPUs (AMD EPYC, AMD EPYC 9755).", "HSE06 relaxation in our DFT code, 3 runs (236 atoms): 21 to 43 s each on one H200.", "HSE06 single point with a search for lower states in our DFT code, 3 runs (236 atoms): 56 to 67 s each on one H200.", "HISS single point with a search for lower states in our DFT code, 3 runs (236 atoms): 71 to 94 s each on one H200.", "HISS single point with a search for lower states in our DFT code, 2 runs (236 to 237 atoms): 1,365 to 3,969 s each on 32 vCPUs (AMD EPYC, Intel Xeon).", "TASK single point with a search for lower states in our DFT code, 4 runs (236 to 237 atoms): 240 to 471 s each on 16 vCPUs (AMD EPYC)."]}